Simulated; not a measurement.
{"formula": "Ba2SrCa3Te6", "space_group": "C2/m", "property": "band gap under pressure", "method": {"name": "r²SCAN+rVV10, from cells of slightly less and more volume with the shape and atoms relaxed, at 0 K", "program": "dft", "known_error": "In our tests of r²SCAN on nine mostly stiff crystals without moments, the gap's dE/d ln V was on average 1.0 eV from the measured one and its dE/dP 7 meV per GPa, though a soft crystal's error per GPa can be many times that."}, "notes": ["The slopes leave out spin–orbit coupling, which can change them.", "The remaining notes are on the crystal's structure and ground state.", "The gap in r²SCAN+rVV10 is typically 20 to 30% too narrow, by our tests.", "With spin–orbit coupling a gap in r²SCAN+rVV10 is usually too narrow, so it needn't be nearer the real one than the gap without."], "values": {"gap_slope_with_pressure_meV_per_GPa": -68.4, "gap_slope_with_log_volume_eV": 2.55, "least_direct_gap_slope_with_log_volume_eV": 2.3, "hydrostatic_bulk_modulus_GPa": 37.3}, "structure": {"cell": {"a": 20.435, "b": 4.68, "c": 9.386, "beta": 103.44}, "sites": [["Ba", "4i", 0.3341, 0, 0.6683], ["Sr", "2a", 0, 0, 0], ["Ca", "2c", 0, 0, 0.5], ["Ca", "4i", 0.3332, 0, 0.1655], ["Te", "4i", 0.1607, 0, 0.5979], ["Te", "4i", 0.1691, 0, 0.0669], ["Te", "4i", 0.4941, 0, 0.2545]], "relaxed_in": "r²SCAN+rVV10", "starting_structure": "a calculated one from the Alexandria database"}, "ground_state": {"method": "r²SCAN+rVV10", "program": "dft", "energy_above_hull_meV_per_atom": 24, "band_gap_eV": 1.82, "band_gap_with_spin_orbit_eV": 1.57, "magnetic_order": "none"}, "notes_on_the_results": {"notes": ["With 2% less and more volume (steps of 0.02 in ln V), and the shape and atoms relaxed, the pressure changes by +0.78 and −0.71 GPa, which is a bulk modulus of 37.3 GPa. Each 1% of volume changes a by 0.33%, b by 0.34% and c by 0.32%, and the angles too.", "The r²SCAN+rVV10 gap changes by −52 meV when squeezed and by +50 meV when stretched, so dE/d ln V is 2.55 eV and dE/dP is −68.4 meV per GPa.", "The least direct gap changes by −47 meV when squeezed and by +45 meV when stretched, so its dE/d ln V is 2.30 eV and its dE/dP is −61.7 meV per GPa."]}, "run_times": {"this_property": ["r²SCAN+rVV10 relaxation in a fixed cell, 7 runs (12 atoms, 96 k-points): from 12 s (1 step) to 30 s (3 steps) on 16 vCPUs, summing to 2.2 min.", "r²SCAN+rVV10 single point with band energies, 3 runs (12 atoms, 24 k-points): from 9 s (bands at 34 k-points) to 9 s (bands at 27 k-points) on 16 vCPUs (AMD EPYC), summing to 27 s.", "Together these used 42 vCPU-minutes."]}}